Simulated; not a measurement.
{"property": "adsorption energy", "adsorbate": "APTES", "adsorbate_name": "(3-aminopropyl)triethoxysilane", "adsorbate_formula": "C9H23NO3Si", "surface": "bare W(110)", "series": ["Adsorption of APTES on the close-packed faces of bare metals, changing the metal", "Adsorption of APTES on the metals, nitrides and oxides that meet in selective deposition, changing the surface"], "definition": "The energy of the slab with one adsorbate, less those of the relaxed clean slab and the free adsorbate, so that a negative one means binding. It has no zero-point, thermal or spin–orbit term.", "method": "Plane-wave PAW DFT, with a dipole correction and Gaussian smearing of 0.2 eV, extrapolated to none. r²SCAN+rVV10 relaxed the slabs at a cutoff of 570 eV with a shifted 2×2 mesh, and their energies are single points with a shifted 3×3 mesh. rev-vdW-DF2 and vdW-DF2 each relaxed the lowest structure and its references again, with no search of its own (so a looser form may be lower in it) and with the slab scaled to its own lattice, at 510 eV (570 for vdW-DF2). The free adsorbate is in a box, at Γ with 0.01 eV of smearing, relaxed from a conformer that the learned potential OrbMol chose. The DFT code's cutoffs are the middle of a smooth edge, and its single points have its search for lower electronic states. The slab's runs have no spin.", "slab": "The slab was cut from the bulk crystal, with 4 atomic layers. The lowest 2 are held at the bulk's places. Its pattern was then repeated in a wider cell. Its cell has 84 W, and one adsorbate on one side, which is 0.67 per nm².", "search": "The learned potential PET-MAD with D3 and another learned potential proposed poses from 240 starts and 48 further moves. DFT took a few steps in 10 trials, and went on to relax 3. The search was for the whole molecule, and didn't look for its reactions, whose products may lie much lower. Starts were put in contact, so a barrier may lie between the gas and a structure here.", "known_errors": "Against 16 measured energies of NH₃ and small organic molecules on Cu, Ag, Au and Pt, r²SCAN+rVV10 failed our check. It missed them by 0.22 eV on average (31% of their mean), always binding too strongly, and changes between like cases by 0.22 eV (42%). The other methods' errors in the energies were 11% in rev-vdW-DF2, 34% in vdW-DF2 and 55% in RPBE (4 cases). None of those adsorbates had Si. Against the RPA on its own structures, on Cu, Ru, Mo and TiN, r²SCAN+rVV10 bound molecules more strongly by 0.42 eV on average (44%, in 38 cases), and atoms and radicals by 0.45 eV (12%, in 17). rev-vdW-DF2 did so by 21% and 13%. In 70 random cases, two searches that were at least as thorough as this one differed by over 0.05 eV in five (by up to 1.2 eV, or about 50%), and in a sixth only one of them found a minimum with the molecule whole. So a lower structure is missed in a few per cent or more. In 25 cases, 1.3 to 2 times the area moved the energy by 0.02 eV on average (1%), and 0.19 at most. On ten metallic faces two more held layers moved CO's and O's energies by 0.06 eV on average (2%), and by 0.13 at most.", "adsorption_energy_eV": {"r²SCAN+rVV10": -2.93, "rev-vdW-DF2": -2.51, "vdW-DF2": -1.55}, "agreement": "The 3 functionals agree on the sign. They span 1.38 eV, or 47% of r²SCAN+rVV10's value.", "log10_of_the_desorption_rate_per_s": {"about": "Only an estimate, which takes the binding energy for the barrier. Its prefactor of 1e16 per second is assumed, and could be off by two or three powers of ten. Each 0.1 eV of error in the energy is about another, and r²SCAN+rVV10 mostly binds too strongly, so the true rate is probably higher, and may lie outside the range. A reaction may come first.", "150 °C": {"r²SCAN+rVV10": -19, "range_over_the_functionals": [-19, -2]}, "300 °C": {"r²SCAN+rVV10": -10, "range_over_the_functionals": [-10, 2]}}, "in_r²SCAN+rVV10": {"geometry": {"about": "A bond here is a distance within 0.4 Å of the sum of two covalent radii, or 0.3 Å with H.", "binding": "2 of its O are each bonded to 1 W of the surface; its N is bonded to 1 W of the surface; 1 of its H is bonded to 1 W of the surface.", "bonds_to_the_surface": {"adsorbate O (which had bonds to 1 C and 1 Si) to surface W": {"ang": [2.21, 2.22], "bond_index_ICOBI": [0.29, 0.29]}, "adsorbate N (which had bonds to 1 C and 2 H) to surface W": {"ang": [2.33], "bond_index_ICOBI": [0.35]}, "adsorbate H (which had bonds to 1 C) to surface W": {"ang": [2.04], "bond_index_ICOBI": [0.09]}}, "height_of_its_lowest_O_over_the_outermost_W_ang": 2.29, "its_most_changed_bonds_free_and_adsorbed_ang": {"Si–O": [[1.631, 1.678], [1.641, 1.676], [1.633, 1.658]], "C–O": [[1.424, 1.468], [1.427, 1.46], [1.428, 1.415]], "C–H": [[1.096, 1.136], [1.097, 1.088], [1.094, 1.1], [1.1, 1.095]]}, "largest_move_in_the_slab_but_for_H_ang": {"W": 0.11}, "shortest_distance_to_its_periodic_images_ang": 4.63}, "parts_of_the_energy_eV": {"straining_the_slab": 0.33, "straining_the_adsorbate": 0.93, "between_its_periodic_images_without_the_slab": 0.0, "joining_the_two_in_those_shapes": -4.19}, "rVV10's_term_within_the_whole_eV": -1.19, "bader_charges_e": {"net_on_the_adsorbate's_atoms": -0.25, "at_its_closest_bonds_before_and_after": {"adsorbate O (which had bonds to 1 C and 1 Si)": [-1.42, -1.43], "adsorbate N (which had bonds to 1 C and 2 H)": [-1.04, -1.13], "adsorbate H (which had bonds to 1 C)": [-0.02, -0.05], "surface W": [-0.06, 0.22]}}, "dipole_of_the_free_adsorbate_debye": 0.58, "work_function_clean_and_covered_eV": [4.99, 3.08], "d_band_centre_of_the_clean_site_from_the_fermi_level_eV": {"W": 0.01}, "other_relaxed_structures": [{"binding": "Its N is bonded to 1 W of the surface; 2 of its O are each bonded to 1 W of the surface.", "closest_bonds": ["adsorbate N (which had bonds to 1 C and 2 H) to surface W, 2.28 Å", "adsorbate O (which had bonds to 1 C and 1 Si) to surface W, 2.27 Å"], "energy_from_the_same_zero_eV": -2.8}, {"binding": "Its N is bonded to 1 W of the surface.", "closest_bonds": ["adsorbate N (which had bonds to 1 C and 2 H) to surface W, 2.25 Å"], "energy_from_the_same_zero_eV": -2.41}], "structure": {"about": "In Å, from the slab's nearest atom, with z along the outward normal.", "cell_ang": [[12.938, 0.0, 0.0], [-5.986, 11.47, 0.0], [0.0, 0.0, 31.0]], "adsorbate": ["N 0.16 -3.31 2.32", "C -0.32 -2.54 3.49", "C 0.43 -1.22 3.62", "C -0.20 -0.11 2.79", "Si 0.84 1.43 2.73", "O 0.02 2.81 2.24", "C -0.36 3.92 3.11", "C -1.78 3.77 3.58", "O 1.14 1.74 4.33", "C 0.30 1.67 5.47", "C 1.11 1.21 6.66", "O 2.44 1.32 2.26", "C 3.62 1.49 3.12", "C 4.02 0.19 3.74", "H 1.13 -3.57 2.47", "H -0.36 -4.19 2.28", "H -1.39 -2.36 3.35", "H -0.20 -3.14 4.39", "H 0.46 -0.93 4.67", "H 1.47 -1.38 3.32", "H -1.16 0.20 3.23", "H -0.59 -0.62 1.86", "H 0.36 3.97 3.92", "H -0.24 4.82 2.49", "H -1.91 2.86 4.17", "H -2.47 3.72 2.73", "H -2.06 4.63 4.19", "H -0.55 1.00 5.30", "H -0.11 2.67 5.67", "H 1.95 1.88 6.84", "H 1.51 0.20 6.50", "H 0.49 1.19 7.56", "H 4.40 1.87 2.45", "H 3.38 2.26 3.85", "H 3.26 -0.16 4.45", "H 4.96 0.32 4.28", "H 4.17 -0.58 2.98"], "nearest_atoms_of_the_slab": ["W 0.00 0.00 0.00", "W -0.21 2.73 0.04", "W 2.51 1.07 0.06", "W 0.20 -2.77 0.05", "W 5.04 2.16 -0.08", "W -0.40 5.46 -0.08", "W -2.54 -1.12 -0.08", "W 0.39 -5.53 -0.09", "W -2.91 4.35 -0.06", "W -2.35 -3.86 -0.08", "W 5.22 -0.58 -0.06", "W 2.91 -4.41 -0.07", "W 2.33 3.84 -0.11", "W -2.73 1.62 -0.08", "W 2.72 -1.68 -0.07", "W -2.11 -6.58 -0.05", "W 2.11 6.54 -0.05"]}}, "as_the_other_functionals_relaxed_it": {"rev-vdW-DF2": {"lattice_longer_by_percent": 0.3, "bond_from_its_O_to_W_ang": 2.24}, "vdW-DF2": {"lattice_longer_by_percent": 2.7, "binding": "Its N is bonded to 1 W of the surface; 2 of its O are each bonded to 1 W of the surface.", "bond_from_its_N_to_W_ang": 2.44}}, "orbital_levels_from_the_vacuum_eV": {"about": "An empty level within 1.2 eV of the vacuum is left out.", "r²SCAN+rVV10": {"free_adsorbate": {"highest_filled": -5.63}}}, "runs_below": "They are those on the slab with its adsorbate, and any that ran out of memory. The references' had like inputs, and are left out with their warnings. The first steps were stopped after six on purpose, which the DFT code can call a failure.", "run_times": ["relaxations with a learned potential, and not DFT (121 atoms): 22 s on one shared H100.", "search for poses with the learned potential PET-MAD-S 1.6.0 and D3 (121 atoms): 1,924 s on 16 vCPUs (AMD EPYC).", "r²SCAN+rVV10 first steps from several poses in the DFT code, 3 runs (121 atoms): 1,216 to 2,972 s each on 8 vCPUs (AMD EPYC).", "r²SCAN+rVV10 relaxation, 3 runs (121 atoms): 218 to 1,850 s each on 8 vCPUs (AMD EPYC).", "r²SCAN+rVV10 single point, 3 runs (121 atoms): 510 to 1,211 s each on 16 vCPUs (AMD EPYC).", "rev-vdW-DF2 relaxation (121 atoms): 1,090 s on 8 vCPUs (AMD EPYC).", "rev-vdW-DF2 single point (121 atoms): 157 s on 16 vCPUs (AMD EPYC).", "run in the DFT code that needed more memory: 145 s on 8 vCPUs (AMD EPYC).", "vdW-DF2 relaxation (121 atoms): 1,112 s on 16 vCPUs (AMD EPYC).", "vdW-DF2 single point (121 atoms): 173 s on 16 vCPUs (AMD EPYC)."]}